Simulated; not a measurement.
{"formula": "K2Cu2MnTe4", "space_group": "C2/m", "property": "band gap", "method": {"name": "HSE06, without phonons or spin–orbit coupling", "program": "dft", "known_error": "In our tests HSE06 left no gap in two magnets that are measured to have one of about 1 eV or more."}, "notes": ["The calculation keeps the crystal's symmetry, so it could miss a gap that needs orbitals or charges to order, or atoms to pair.", "The remaining notes are on the crystal's structure and ground state.", "r²SCAN+rVV10 can give a metal moments that are too large, or that the real one lacks, and can choose the wrong order."], "caution": "The crystal's structure or ground state is in some doubt; see the notes after the results.", "structure": {"cell": {"a": 15.817, "b": 4.069, "c": 8.088, "beta": 110.4}, "sites": [["K", "4i", 0.1314, 0, 0.5596], ["Cu", "4i", 0.3062, 0, 0.0158], ["Mn", "2a", 0, 0, 0], ["Te", "4i", 0.1946, 0, 0.1855], ["Te", "4i", 0.4783, 0, 0.2183]], "relaxed_in": "r²SCAN+rVV10", "starting_structure": "a calculated one from the Alexandria database"}, "values": {"band_gap_eV": 0.0}, "ground_state": {"method": "r²SCAN+rVV10", "program": "dft", "energy_above_hull_meV_per_atom": 34, "band_gap_eV": 0.0, "band_gap_with_spin_orbit_eV": 0.0, "magnetic_order": "ferromagnetic", "kind_of_order_is_decided_in_this_method": false}, "notes_on_the_results": {"notes": ["Neither spin has a gap at the Fermi level in HSE06.", "The remaining notes are on the crystal's structure and ground state.", "The magnetic order is undecided, since the lowest states are too close to rank with confidence."]}, "run_times": {"this_property": ["HSE06 single point with band energies, 2 runs (9 atoms, 80 k-points, bands at 9 k-points, spin-polarised): 71 s to 1.9 min each on 16 vCPUs (Intel Xeon).", "PBEsol+U single point, 2 runs (9 atoms, 15 k-points, spin-polarised): 8 to 10 s each on 4 vCPUs (Intel Xeon).", "PBEsol+U search for the lowest filling of the orbitals (9 atoms, 15 k-points, spin-polarised, light settings): 8 s on 4 vCPUs (Intel Xeon).", "Together these used 52 vCPU-minutes."]}}